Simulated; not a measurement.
{"formula": "Ge4P3", "space_group": "R-3m", "property": "plasma frequency and Fermi velocity", "method": {"name": "r²SCAN+rVV10", "program": "The DFT code and BoltzTraP2 26.3.1", "known_error": "In our tests on 28 metals, its plasma frequencies missed the measured ones by 13% in the median and were mostly too high, most of all in the magnets Fe and FeSn, at 1.7 and 2.6 times the measured."}, "notes": ["BoltzTraP2 interpolated the bands from 3886 irreducible k-points. The sums over the Fermi surface are at 300 K, without spin–orbit coupling. The plasma frequency is Drude's, unscreened. All electrons are taken to have one mean free path λ, which isn't calculated. Correlations that make electrons heavier are left out."], "values": {"plasma_frequency_eV": 5.48, "rms_fermi_velocity_1e5_m_per_s": 9.21, "resistivity_times_mean_free_path_1e-16_ohm_m2": 16.2, "lowest_plasma_frequency_eV": 3.94, "highest_plasma_frequency_eV": 6.1, "resistivity_times_mean_free_path_along_best_axis_1e-16_ohm_m2": 13.6, "resistivity_times_mean_free_path_along_worst_axis_1e-16_ohm_m2": 26.3}, "structure": {"cell": {"a": 3.664, "c": 32.432}, "sites": [["Ge", "6c", 0, 0, 0.135], ["Ge", "6c", 0, 0, 0.2897], ["P", "3a", 0, 0, 0], ["P", "6c", 0, 0, 0.4307]], "relaxed_in": "r²SCAN+rVV10", "starting_structure": "a calculated one from the Alexandria database"}, "ground_state": {"method": "r²SCAN+rVV10", "program": "dft", "energy_above_hull_meV_per_atom": 120, "magnetic_order": "none"}, "notes_on_the_results": {"notes": ["The plasma frequency is 6.10 eV in the ab plane and 3.94 along c, with a root mean square of 5.48. On their own k-mesh, these sums have 0.24 states per eV and atom at the Fermi level.", "The resistivity times λ is 13.6 × 10⁻¹⁶ Ω m² in the ab plane and 26.3 along c, with a harmonic mean of 16.2."]}, "run_times": {"this_property": ["r²SCAN+rVV10 single point with band energies (7 atoms, 432 k-points, bands at 72 k-points): 11 s on 4 vCPUs (AMD EPYC).", "r²SCAN+rVV10 single point with band energies, 9 runs (7 atoms, 432 k-points): from 5 s (bands at 170 k-points) to 24 s (bands at 320 k-points) on 16 vCPUs, summing to 1.9 min.", "BoltzTraP2, band interpolation and Boltzmann transport, 4 runs (7 atoms, 4 bands): from 14 s (484 irreducible k-points) to 24 s (1,128 irreducible k-points) on 4 vCPUs (AMD EPYC), summing to 71 s.", "BoltzTraP2, band interpolation and Boltzmann transport (7 atoms, 4 bands, 3,886 irreducible k-points): 87 s on 32 vCPUs (AMD EPYC).", "Together these used 82 vCPU-minutes."]}}